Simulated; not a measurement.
{"formula": "KLiIrCl6", "space_group": "P-31c", "property": "a calculation that gave no result", "of": {"calculation": "magnetocrystalline anisotropy", "settings": {"functional": "r2SCAN", "self-consistent": false}}, "method": {"name": "magnetocrystalline anisotropy, for the crystal as relaxed in r²SCAN+rVV10", "program": "dft"}, "notes": ["The remaining notes are on the crystal's structure and ground state.", "Without a U, the gap in r²SCAN+rVV10 of a compound with moments on an open d shell can be several times too narrow.", "The magnetic orders were compared without spin–orbit coupling, which is strong on Ir, and can change which is lowest.", "r²SCAN+rVV10 can choose the wrong magnetic order, or give one to a crystal that really has none."], "caution": "The crystal's structure or ground state is in some doubt; see the notes after the results.", "structure": {"cell": {"a": 6.283, "c": 13.58}, "sites": [["K", "2b", 0, 0, 0], ["Li", "2c", "1/3", "2/3", 0.25], ["Ir", "2d", "2/3", "1/3", 0.25], ["Cl", "12i", 0.022, 0.3757, 0.6505]], "relaxed_in": "r²SCAN+rVV10", "starting_structure": "a calculated one from the Alexandria database"}, "ground_state": {"method": "r²SCAN+rVV10", "program": "dft", "energy_above_hull_meV_per_atom": 49, "magnetic_order": "ferromagnetic", "kind_of_order_is_decided_in_this_method": false}, "notes_on_the_results": {"notes": ["The anisotropy is not settled, since second variation couldn't be solved, and self-consistent runs alone aren't made for an order of so low a symmetry. The finest k-mesh has 30 points, with a smearing of 0.05 eV.", "The remaining notes are on the crystal's structure and ground state.", "The magnetic order is undecided, since the lowest states are too close to rank with confidence.", "A distortion to a lower symmetry strains the crystal by up to 0.9% and shifts atoms by up to 0.06 Å, which is averaged out in the structure that is given."]}, "run_times": {"this_calculation": ["r²SCAN single point with force-theorem magnetic anisotropy, stopped by an error (18 atoms, 30 k-points, spin-polarised): 39 s on 16 vCPUs (Intel Xeon).", "r²SCAN single point (18 atoms, 30 k-points, spin-polarised): 70 s on 4 vCPUs (Intel Xeon).", "pymatgen, Ewald sums of magnetic dipoles: 1 s on 4 vCPUs (AMD EPYC).", "Together these used 15 vCPU-minutes."]}}